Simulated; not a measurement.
{"formula": "Ca(HF2)2", "space_group": "Fddd", "property": "Seebeck coefficient against doping and temperature", "of": {"carriers": "electrons"}, "method": {"name": "Boltzmann equation at a constant relaxation time, on HSE06's bands with spin–orbit coupling, as our own script fitted them to its levels and r²SCAN's", "program": "The DFT code and BoltzTraP2 26.3.1", "known_error": "In our only tests with gaps over 1 eV in r²SCAN, on three oxides and TiCoSb, whose gaps reach 2.2 eV, it fell short of all 14 measured coefficients, typically by a third."}, "notes": ["BoltzTraP2 interpolated the bands from 133 k-points that symmetry leaves distinct, and misses further points near the edges by about 2 meV.", "Each mass is that of one parabolic band with as many electrons and the same conductivity or Seebeck coefficient.", "The values without an axis are for grains of all orientations side by side.", "While one sign of carrier conducts, the coefficient depends on how the relaxation time changes with energy, and not on its length. The second set of values has scattering in proportion to the density of states, which in doped crystals missed measurements by more, nearly always falling short, and sometimes had the wrong sign.", "The highest power factor is sought among the dopings of 10¹⁷ to 10²¹ per cm³ that give the coefficient the carriers' own sign, and leave the Fermi level within 0.5 eV of the gap.", "Doping only moves the Fermi level in the static crystal's bands, which is crude at 10²¹ per cm³. Phonon drag and polarons are left out, and whether the crystal can be so doped or so heated isn't calculated.", "The remaining notes are on the crystal's structure and ground state.", "The gap of a halide in r²SCAN is typically 25 to 35% too narrow, by our tests."], "caution": "Some of these results are doubtful; see the notes after them.", "values": {"net_doping_per_cm3": [1e+18, 1e+19, 1e+20, 1e+21], "seebeck_coefficient_microvolt_per_K": {"300 K": [-422, -229, -77, null], "600 K": [-511, -315, -137, null], "900 K": [-564, -367, -180, null]}, "seebeck_coefficient_with_scattering_by_density_of_states_microvolt_per_K": {"300 K": [-373, -186, -53, null], "600 K": [-465, -270, -101, null], "900 K": [-517, -320, -139, null]}, "seebeck_coefficient_by_axis_microvolt_per_K": {"a": {"300 K": [-421, -229, -77, null], "600 K": [-511, -315, -136, null], "900 K": [-564, -366, -179, null]}, "b": {"300 K": [-422, -229, -78, null], "600 K": [-511, -315, -137, null], "900 K": [-564, -367, -180, null]}, "c": {"300 K": [-422, -230, -77, null], "600 K": [-512, -316, -137, null], "900 K": [-565, -368, -181, null]}}, "conductivity_over_relaxation_time_1e18_per_ohm_m_s": {"300 K": [0.049, 0.49, 4.8, null], "600 K": [0.048, 0.48, 4.7, null], "900 K": [0.047, 0.47, 4.7, null]}, "conductivity_over_relaxation_time_by_axis_1e18_per_ohm_m_s": {"a": {"300 K": [0.049, 0.49, 4.8, null], "600 K": [0.049, 0.49, 4.8, null], "900 K": [0.048, 0.48, 4.7, null]}, "b": {"300 K": [0.049, 0.49, 4.8, null], "600 K": [0.049, 0.48, 4.8, null], "900 K": [0.048, 0.48, 4.7, null]}, "c": {"300 K": [0.048, 0.48, 4.7, null], "600 K": [0.047, 0.47, 4.6, null], "900 K": [0.046, 0.46, 4.6, null]}}, "fermi_level_above_the_conduction_band_bottom_eV": {"300 K": [-0.06, 0.01, 0.13, null], "600 K": [-0.18, -0.05, 0.12, null], "900 K": [-0.31, -0.13, 0.09, null]}, "conductivity_mass_in_electron_masses": {"300 K": [0.58, 0.58, 0.59, null], "600 K": [0.59, 0.59, 0.59, null], "900 K": [0.6, 0.6, 0.6, null]}, "seebeck_mass_in_electron_masses": {"300 K": [0.57, 0.57, 0.58, null], "600 K": [0.57, 0.58, 0.58, null], "900 K": [0.58, 0.58, 0.58, null]}, "highest_power_factor_over_relaxation_time_1e10_W_per_m_K2_s": {"300 K": 3.2, "600 K": 8.9, "900 K": 16}, "doping_at_that_power_factor_per_cm3": {"300 K": 4e+19, "600 K": 1e+20, "900 K": 2e+20}, "seebeck_coefficient_at_that_power_factor_microvolt_per_K": {"300 K": -128, "600 K": -132, "900 K": -136}, "gap_of_these_bands_eV": 10.15}, "structure": {"origin_choice": 2, "cell": {"a": 5.543, "b": 10.102, "c": 10.517}, "sites": [["Ca", "8a", 0.125, 0.125, 0.125], ["H", "16g", 0.125, 0.125, 0.5053], ["F", "32h", 0.0359, 0.3054, 0.9932]], "relaxed_in": "r²SCAN", "starting_structure": "a calculated one from the Materials Project"}, "ground_state": {"method": "r²SCAN", "program": "dft", "energy_above_hull_meV_per_atom": 0, "magnetic_order": "none"}, "notes_on_the_results": {"notes": ["The bands are r²SCAN's, corrected by a fit to HSE06's own levels at 58 k-points. Near the edges the fit misses a point that is left out of it by about 11 meV, on average.", "The bands have a gap of 10.15 eV, against a gap of 8.67 eV in r²SCAN with spin–orbit coupling.", "Within 0.3 eV of their bottom, the conduction bands have minima at Γ (one valley). Near the valence band's top the fit misses one of HSE06's own levels by 62 meV.", "A null Seebeck coefficient at one doping is where the Fermi level would lie over 0.5 eV beyond the gap, which wasn't calculated."]}, "run_times": {"this_property": ["r²SCAN+SOC single point with band energies, 5 runs (14 atoms, 4×4×4 k-mesh): from 6 s (bands at 12 k-points) to 16 s (bands at 57 k-points) on 16 vCPUs (AMD EPYC), summing to 49 s.", "Gaussian-process model of a hybrid's correction to the bands, 4 runs: 1 to 3 s each on 4 vCPUs (Intel Xeon), summing to 8 s.", "HSE06+SOC single point with band energies, 3 runs (14 atoms, 45 k-points, light settings): from 49 s to 50 s (both of those: bands at 14 k-points) on 16 vCPUs (AMD EPYC), summing to 2.5 min.", "BoltzTraP2, band interpolation and Boltzmann transport (14 atoms, 15 bands, 133 irreducible k-points): 9 s on 4 vCPUs (Intel Xeon).", "BoltzTraP2, band interpolation and search for valleys (14 atoms, 15 bands, 133 irreducible k-points): 3 s on 4 vCPUs (Intel Xeon).", "Together these used 54 vCPU-minutes."]}}